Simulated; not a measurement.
{"title": "Selective deposition: binding and first reactions of Ru(tmm)(CO)₃ [tricarbonyl(trimethylenemethane)ruthenium] on amorphous Ta₂O₅ with 4.7 OH per nm²", "notation": "A star marks what is bound to the surface. ·H marks a molecule or ligand that has taken up a hydrogen. tmm is trimethylenemethane and CO is carbonyl.", "series": [{"series": "Selective deposition: Ru(tmm)(CO)₃ [tricarbonyl(trimethylenemethane)ruthenium] on each surface", "what_changes": "the surface"}, {"series": "Selective deposition: each precursor on amorphous Ta₂O₅ with 4.7 OH per nm²", "what_changes": "the precursor"}], "method": {"slab": "The slab was cut from a glass that the learned potential PET-MAD-S 1.6 quenched from the melt, and that r²SCAN+rVV10 relaxed to zero stress. Its lower part is held, and carries three split water molecules. That potential placed the water, and annealed the slab, and r²SCAN+rVV10 then chose among several forms. For this record DFT relaxed all but the 49 held atoms of the slab's 102 (Ta₂₄H₁₂O₆₆), in a periodic cell of 11.13 by 11.42 Å at 92° (1.27 nm²) that is 32.5 Å high.", "dft": "Plane-wave PAW DFT, with a cutoff of 540 eV (around which the plane waves fade out), the Γ point alone, Gaussian smearing of 0.01 eV and a dipole correction. Each gas is one molecule in a box, at the same cutoff. Structures were converged on r²SCAN+rVV10's own forces, to 0.03 eV/Å unless a doubt says otherwise, by our optimiser, in which a learned potential only chooses the next point. Each energy is then a single point with a search for lower electronic states, magnetic ones included. The values in HSE06-D3(BJ), optB88-vdW, rev-vdW-DF2 and ωB97M-V are such single points on r²SCAN+rVV10's structures, and not those methods' own minima or saddles.", "search_for_poses": "Poses of the whole molecule were proposed by the learned potential PET-MAD-S 1.6.0 and another learned potential, from 240 starts and by brief heating. DFT relaxed 6 of the lowest. The bound state is the lowest that stayed whole, of those and of the reactions' own starts, and a lower one may exist.", "search_for_reactions": "The sorts of reaction were chosen by rule, from the molecule's groups and the face's sites. Each was searched with the potential PET-MAD (PET-MAD-S 1.6, learned from r²SCAN without spin), with D3(BJ) added, from many docked starts at a few sites of each kind and from the lowest poses, by climbing from half-made bonds and by driving them. A second search with a learned potential proposed further paths. DFT followed the likeliest paths of the likeliest sorts, going by their tops and by how firmly their products are held. A product is its own path's, and a lower one may lie at another site. A saddle has a negative curvature in DFT, and was followed down on both sides. No barrier was searched for between the gas, the bound state and a path's own start. A lower path, or another reaction altogether, may exist.", "warnings": "The optimiser's points go through the program's interface for dynamics, which can warn of a trajectory's energy whenever the search jumps to an unrelated structure. A real change of electronic state at a given structure shows against its single point, and is then listed as a doubt.", "states": "All of these are r²SCAN+rVV10's, unless a key names another method. An atom's number is its place in the cell, and a bonded neighbour is any atom within about 1.3 times the sum of the covalent radii, which at a saddle can be a mere contact. Energies count from the surface before the step, with any arriving gas far away. An imaginary wavenumber is from DFT's curvature along a direction that the optimiser's model gave, so its size is a lower limit. A slab's gap and edges are those of the whole thin slab at its k-points, surface states and underside included, so they aren't the material's own. Where a molecule has no bound empty level, its LUMO is a state of its box. The dipole is the whole cell's, and is positive where its positive end is on top. Lists of vibrations hold the other atoms still, and so can give a smaller imaginary one. Positions are those of the molecule and the atoms that hold it, with the vacuum along +z."}, "known_errors": ["This method's transition states missed our check against measurements: r²SCAN+rVV10 put 18 of 19, mostly of small molecules on silicon and metals, lower against the gas than experiments do, and was off by 0.38 eV on average (76% of their mean size, or 3.7 decades in a rate at 250 °C), and rev-vdW-DF2 by 0.30 eV (59%). A second check judged r²SCAN+rVV10's mean errors by pass marks that we fixed beforehand. Its measurements are mostly of small molecules, and its desorptions mostly of weakly bound ones, near 200 K. The 55 free-energy barriers to desorption from metals were 22% off, mostly too high, which passes, but is no better than guessing one value for all (rev-vdW-DF2 was 30% off, mostly too low, and misses). Without Au and Ag r²SCAN+rVV10's error is 32%, which would miss. The 31 on bare oxides and graphite were 18% off, which passes (rev-vdW-DF2 was 29% off, and misses). The 20 prefactors of desorption were 1.5 decades off, mostly too high, which only just passes, but is no better than guessing one value for all. The 16 free-energy barriers to a first reaction on metals were 26% off, mostly too low, which misses (rev-vdW-DF2 was 26% off, mostly too low, and misses). The 14 free-energy barriers to a layer's decomposition on metals were 51% off, mostly too high, which misses, and is no better than guessing one value for all (rev-vdW-DF2 was 50% off, and misses). The worst was four times too high, in a perfect layer that left its fragments no free site, and 3 more layers gave no value. The 10 chances that a precursor reacts at a collision were 4.2 decades off, too high in 8, which misses, and is no better than guessing one value for all (rev-vdW-DF2 was 4.0 decades off, too high in 8, and misses). About half of those references are our estimates from the dose that saturates a face, whereas the calculation is for its best site. The 12 chances that H₂ or CH₄ reacts at a collision with a metal were 1.6 decades off, too high in 12, which passes (rev-vdW-DF2 was 1.0 decades off, too high in 10, and passes). The 43 full layers' densities were 27% off, which misses. On metals the outcome was right for 42 of 43 molecules that react on heating, and 18 of 27 that leave whole, which misses. Another 5 of its slowest cases hadn't ended. No rate was checked for a precursor of Mo, Ru or Hf, on a native oxide, or for any precursor on a layer.", "In r²SCAN+rVV10, 39 bound states moved by 0.02 eV on average (1% of the binding), and by 0.2 eV at most. The tops of 34 fastest reactions moved by 0.11 eV (11% of the barrier): four were lower by 0.1 to 0.5 eV, and three were higher, the worst by 0.8 and 1.2 eV. Once a slower reaction's top fell by 0.5 eV, which made it the fastest. Both searches share their potentials and their rules for sites, so they can miss the same path.", "Outside the rates, energies are electronic ones, extrapolated to no smearing, with no zero-point, thermal or entropy terms and no spin–orbit coupling. They hold for this slab and coverage, and the slab's size wasn't varied for this case.", "The face is one ideal slab, without steps, defects or impurities other than any that its description names, and it carries one such molecule in each cell.", "These are calculated steps on ideal slabs, and no forecast of whether or where a film grows, even where the methods agree. A rule that we built on such steps called 22 of 50 published cases of selective deposition rightly (44%), where always saying “no selectivity” gets 25.", "The Ta₂O₅ slab isn't in its lowest form. The values here count from the slab as it was prepared, unless they say otherwise."], "doubts": ["This is one patch of 1.3 nm² of one glass, whose sites differ from each other and from other patches'."], "binding": {"value": {"quantity": "adsorption energy, which is negative where it binds. With its sign turned it's the barrier to desorption, if none lies in the way of adsorption", "eV": {"r²SCAN+rVV10": -0.96, "HSE06-D3(BJ)": -1.12, "optB88-vdW": -1.06, "rev-vdW-DF2": -0.75, "ωB97M-V": -1.04}, "agreement": "The slab's 5 methods with dispersion agree on the sign, and span 0.37 eV, or 39% of r²SCAN+rVV10's value."}, "relaxed_poses_above_the_lowest_in_r²SCAN+rVV10_eV": "0.00, 0.00, 0.09, 0.14, 0.15, 0.21. These are the relaxations' own energies, before any search for a lower magnetic state.", "held_by": "1 hydrogen bond between its O and the face's H", "shortest_distances_Å": {"its O to the face's H": 2.14}, "states": {"the surface alone": {"bonded_neighbours_Å": {"Ta74": "O51 1.83, O81 1.86, O75 1.95, O71 1.98, O63 2.17, O44 2.25", "H95": "O94 0.96"}, "bader_charges_e": {"Ta74": 3.0, "H95": 0.6}, "gap_eV": {"r²SCAN+rVV10": 3.77, "HSE06-D3(BJ)": 4.87}, "band_edges_from_the_vacuum_eV": {"r²SCAN+rVV10": {"highest_filled": -6.63, "lowest_empty": -2.87}, "HSE06-D3(BJ)": {"highest_filled": -7.41, "lowest_empty": -2.54}}, "dipole_e_Å": 0.37}, "the free molecule": {"bonded_neighbours_Å": {"Ru103": "C116 1.91, C114 1.91, C118 1.91, C105 2.08, C104 2.24, C107 2.24, C106 2.24", "O115": "C114 1.14", "O119": "C118 1.14"}, "bader_charges_e": {"Ru103": 0.9, "O115": -1.19, "O119": -1.19}, "homo_lumo_gap_eV": {"r²SCAN+rVV10": 5.03, "HSE06-D3(BJ)": 5.85}}, "the bound molecule": {"bonded_neighbours_Å": {"Ta74": "O51 1.83, O81 1.86, O75 1.95, O71 1.99, O63 2.15, O44 2.26", "H95": "O94 0.96", "Ru103": "C116 1.91, C118 1.91, C114 1.92, C105 2.08, C104 2.24, C107 2.25, C106 2.26", "O115": "C114 1.14", "O119": "C118 1.14"}, "bader_charges_e": {"Ta74": 3.0, "H95": 0.62, "Ru103": 0.9, "O115": -1.19, "O119": -1.2, "sum over the atoms from the gas": 0.0}, "gap_eV": {"r²SCAN+rVV10": 3.75, "HSE06-D3(BJ)": 4.49}, "dipole_e_Å": 0.31}}, "vibrations": {"method": "r²SCAN+rVV10, harmonic, with imaginary wavenumbers written as negative", "moving_atoms": "C7H7O3Ru", "zero_point_energy_less_the_reactants_eV": 0.03, "wavenumbers_per_cm": [3729, 3221, 3216, 3212, 3126, 3112, 3106, 2118, 2056, 2039, 1507, 1493, 1483, 1373, 1359, 1051, 1042, 984, 968, 929, 909, 900, 859, 830, 796, 778, 601, 569, 560, 552, 491, 485, 476, 471, 465, 439, 437, 431, 391, 380, 358, 339, 139, 122, 116, 104, 102, 93, 63, 57, 43, 36, 33, 28]}, "positions_Å": "O44 -3.00 -4.59 13.00; O51 -0.48 -3.30 12.72; O63 -2.35 -5.72 15.15; O71 -2.08 -2.94 14.95; Ta74 -1.03 -4.39 14.09; O75 -0.73 -5.97 12.98; O81 0.59 -4.77 14.91; O94 6.45 0.20 17.97; H95 5.92 -0.44 18.45; Ru103 1.05 0.08 18.03; C104 -0.67 1.47 17.66; C105 0.58 2.11 17.94; C106 1.56 1.98 16.91; C107 1.07 1.95 19.28; H108 -1.43 1.41 18.44; H109 -1.02 1.44 16.64; H110 2.57 2.34 17.08; H111 1.21 1.98 15.88; H112 2.07 2.31 19.51; H113 0.36 1.93 20.10; C114 0.78 -1.11 16.55; O115 0.57 -1.84 15.70; C116 0.18 -1.03 19.31; O117 -0.36 -1.66 20.09; C118 2.81 -0.54 18.43; O119 3.85 -0.92 18.72"}, "reactions": [{"sort": "addition of the face's O–H to its tmm ligand and its Ru", "equation": "O–H* + Ru(tmm)(CO)₃ → O–Ru(CO)₃(tmm·H)*", "reacting_bonds": {"where_the_path's_search_began": "at an OH bonded to two Ta, with that group's own hydrogen", "bonds_to_form": ["H96–C107", "Ru103–O79"], "bonds_to_break": ["O79–H96"], "bonds_free_to_break_or_stay": ["Ru103–C107"]}, "outcome": "Two saddles were found on the path. Another proposed path has a saddle 0.24 eV lower in r²SCAN+rVV10, but was passed over, as its product was poorer or its other stages higher or not found. DFT relaxed another start to a lower form of the product than the path's end, and that gives the reaction energy. No way to it was joined.", "values": [{"quantity": "barrier, from the bound molecule to the highest saddle", "eV": {"r²SCAN+rVV10": 1.22, "HSE06-D3(BJ)": 1.25, "optB88-vdW": 1.13, "rev-vdW-DF2": 1.08, "ωB97M-V": 1.28}, "agreement": "The slab's 5 methods with dispersion span 0.20 eV, or 16% of r²SCAN+rVV10's value."}, {"quantity": "energy of the highest saddle, from the reactants apart", "eV": {"r²SCAN+rVV10": 0.26, "HSE06-D3(BJ)": 0.14, "optB88-vdW": 0.06, "rev-vdW-DF2": 0.33, "ωB97M-V": 0.24}, "agreement": "The slab's 5 methods with dispersion agree on the sign, and span 0.27 eV, or 104% of r²SCAN+rVV10's value."}, {"quantity": "reaction energy with all the products on the surface, from the reactants apart", "eV": {"r²SCAN+rVV10": -1.41, "HSE06-D3(BJ)": -1.49, "optB88-vdW": -1.57, "rev-vdW-DF2": -1.19, "ωB97M-V": -1.54}, "agreement": "The slab's 5 methods with dispersion agree on the sign, and span 0.38 eV, or 27% of r²SCAN+rVV10's value."}], "states": [{"state": "the path's start", "is": "a minimum", "energy_eV": -0.81, "lengths_Å": {"H96–C107": 2.61, "Ru103–O79": 3.65, "O79–H96": 0.97, "Ru103–C107": 2.26}, "bonded_neighbours_Å": {"O79": "H96 0.97, Ta62 2.09, Ta77 2.15", "H96": "O79 0.97", "Ru103": "C116 1.90, C114 1.91, C118 1.93, C105 2.09, C104 2.24, C106 2.25, C107 2.26", "C107": "H113 1.08, H112 1.08, C105 1.43, Ru103 2.26"}, "bader_charges_e": {"O79": -1.29, "H96": 0.6, "Ru103": 0.86, "C107": -0.16, "sum over the atoms from the gas": 0.03}, "gap_eV": {"r²SCAN+rVV10": 3.69, "HSE06-D3(BJ)": 4.43}, "dipole_e_Å": 0.19}, {"state": "saddle 1", "is": "a saddle", "energy_eV": 0.26, "lengths_Å": {"H96–C107": 1.35, "Ru103–O79": 3.2, "O79–H96": 1.45, "Ru103–C107": 2.34}, "angles_deg": {"O79–H96–C107": 148, "Ru103–C107–H96": 62, "H96–O79–Ru103": 31, "C107–Ru103–O79": 56}, "imaginary_wavenumber_per_cm": 1068, "bonded_neighbours_Å": {"O79": "Ta62 2.01, Ta77 2.05", "H96": "C107 1.35", "Ru103": "C114 1.88, C116 1.93, C118 1.95, C105 2.08, C106 2.26, C104 2.27, C107 2.34", "C107": "H113 1.09, H112 1.09, H96 1.35, C105 1.47, Ru103 2.34"}, "bader_charges_e": {"O79": -1.25, "H96": 0.31, "Ru103": 0.94, "C107": -0.23, "sum over the atoms from the gas": 0.49}, "gap_eV": {"r²SCAN+rVV10": 3.2, "HSE06-D3(BJ)": 4.41}, "dipole_e_Å": 0.69}, {"state": "intermediate 1", "is": "a minimum", "energy_eV": -0.08, "lengths_Å": {"H96–C107": 1.15, "Ru103–O79": 3.17, "O79–H96": 2.26, "Ru103–C107": 2.49}, "other_bonds_since_the_reactants": "H96–Ru103 formed"}, {"state": "saddle 2", "is": "a saddle", "energy_eV": -0.04, "lengths_Å": {"H96–C107": 1.12, "Ru103–O79": 2.92, "O79–H96": 2.2, "Ru103–C107": 2.71}, "angles_deg": {"O79–H96–C107": 168, "Ru103–C107–H96": 57, "H96–O79–Ru103": 51, "C107–Ru103–O79": 72}, "imaginary_wavenumber_per_cm": 39, "bonded_neighbours_Å": {"O79": "Ta62 1.99, Ta77 2.02", "H96": "C107 1.12", "Ru103": "C114 1.82, C116 1.93, C118 1.95, C105 2.16, C106 2.28, C104 2.28", "C107": "H112 1.09, H113 1.09, H96 1.12, C105 1.49"}, "bader_charges_e": {"O79": -1.24, "H96": 0.01, "Ru103": 0.97, "C107": -0.01, "sum over the atoms from the gas": 0.82}, "gap_eV": {"r²SCAN+rVV10": 2.34, "HSE06-D3(BJ)": 3.53}, "dipole_e_Å": 0.78}, {"state": "the path's end", "is": "a minimum", "energy_eV": -0.92, "lengths_Å": {"H96–C107": 1.09, "Ru103–O79": 2.18, "O79–H96": 3.08, "Ru103–C107": 3.32}, "bonded_neighbours_Å": {"O79": "Ta62 2.06, Ta77 2.10, Ru103 2.18", "H96": "C107 1.09", "Ru103": "C114 1.85, C116 1.91, C118 1.94, C104 2.27, C105 2.30, C106 2.31, O79 2.18", "C107": "H113 1.08, H96 1.09, H112 1.10, C105 1.49"}, "bader_charges_e": {"O79": -1.25, "H96": 0.0, "Ru103": 1.06, "C107": 0.05, "sum over the atoms from the gas": 0.71}, "gap_eV": {"r²SCAN+rVV10": 3.46, "HSE06-D3(BJ)": 4.48}, "dipole_e_Å": 0.49}, {"state": "the products together on the surface", "bonded_neighbours_Å": {"O79": "Ta62 2.02, Ta77 2.10, Ru103 2.18", "H96": "C107 1.09", "Ru103": "C114 1.85, C116 1.92, C118 1.96, C104 2.25, C106 2.25, C105 2.29, O79 2.18", "C107": "H96 1.09, H113 1.09, H112 1.10, C105 1.50"}, "bader_charges_e": {"O79": -1.25, "H96": 0.03, "Ru103": 1.06, "C107": 0.03}, "gap_eV": {"r²SCAN+rVV10": 3.75, "HSE06-D3(BJ)": 4.88}, "dipole_e_Å": 0.41}], "vibrations_at_its_top": {"method": "r²SCAN+rVV10, harmonic, with imaginary wavenumbers written as negative", "moving_atoms": "C7H7O4Ru", "zero_point_energy_less_the_reactants_eV": -0.11, "wavenumbers_per_cm": [3228, 3228, 3166, 3131, 3127, 3076, 2148, 2086, 2066, 1517, 1509, 1449, 1420, 1404, 1350, 1246, 1058, 1049, 1007, 982, 962, 936, 917, 831, 799, 761, 694, 653, 583, 570, 537, 529, 493, 481, 458, 447, 440, 437, 431, 417, 384, 357, 321, 277, 172, 112, 109, 104, 98, 85, 79, 54, 45, 31, 27, 14, -1062]}, "positions_Å": {"saddle 1": "Ta62 8.14 10.21 14.17; Ta77 6.21 11.73 16.06; O79 8.06 10.83 16.07; H96 9.39 10.78 16.64; Ru103 9.97 10.17 18.55; C104 11.76 9.06 17.70; C105 11.71 10.45 17.45; C106 11.89 11.35 18.54; C107 10.72 10.87 16.45; H108 11.52 8.37 16.89; H109 12.41 8.68 18.47; H110 11.75 12.41 18.37; H111 12.55 11.07 19.35; H112 10.75 11.92 16.18; H113 10.73 10.22 15.58; C114 10.24 9.51 20.28; O115 10.45 9.10 21.33; C116 8.59 8.87 18.17; O117 7.79 8.08 17.96; C118 8.86 11.65 19.16; O119 8.30 12.55 19.56", "the products together on the surface": "Ta62 8.17 10.19 14.19; Ta77 6.19 11.73 16.04; O79 8.08 10.83 16.10; H96 13.08 10.40 18.12; Ru103 9.47 10.56 17.76; C104 10.56 12.31 16.87; C105 11.49 11.26 16.94; C106 11.14 10.02 16.34; C107 12.72 11.37 17.79; H108 10.75 13.22 17.43; H109 9.92 12.42 16.00; H110 11.78 9.17 16.52; H111 10.64 10.04 15.38; H112 13.51 11.81 17.18; H113 12.57 12.03 18.65; C114 10.50 10.21 19.26; O115 11.10 9.97 20.21; C116 8.68 8.81 17.92; O117 8.23 7.77 18.01; C118 8.37 11.69 18.91; O119 7.96 12.39 19.71"}}, {"sort": "loss of its CO to the gas", "equation": "Ru(tmm)(CO)₃ → Ru(tmm)(CO)₂* + CO", "reacting_bonds": {"where_the_path's_search_began": "at an OH bonded to one Ta", "bonds_to_form": ["Ru103–O97"], "bonds_to_break": ["Ru103–C114"]}, "outcome": "One saddle was found on the path.", "values": [{"quantity": "barrier, from the bound molecule to the highest saddle", "eV": {"r²SCAN+rVV10": 1.65, "HSE06-D3(BJ)": 1.76, "optB88-vdW": 1.61, "rev-vdW-DF2": 1.63, "ωB97M-V": 1.68}, "agreement": "The slab's 5 methods with dispersion span 0.15 eV, or 9% of r²SCAN+rVV10's value."}, {"quantity": "energy of the highest saddle, from the reactants apart", "eV": {"r²SCAN+rVV10": 0.69, "HSE06-D3(BJ)": 0.64, "optB88-vdW": 0.54, "rev-vdW-DF2": 0.89, "ωB97M-V": 0.64}, "agreement": "The slab's 5 methods with dispersion agree on the sign, and span 0.35 eV, or 51% of r²SCAN+rVV10's value."}, {"quantity": "reaction energy with all the products on the surface, from the reactants apart", "eV": {"r²SCAN+rVV10": 0.12, "HSE06-D3(BJ)": 0.01, "optB88-vdW": 0.03, "rev-vdW-DF2": 0.37, "ωB97M-V": -0.01}, "agreement": "The slab's 5 methods with dispersion lie on both sides of zero, and span 0.38 eV, or 317% of r²SCAN+rVV10's value."}, {"quantity": "reaction energy with the by-product in the gas, from the reactants apart", "eV": {"r²SCAN+rVV10": 0.4, "HSE06-D3(BJ)": 0.31, "optB88-vdW": 0.33, "rev-vdW-DF2": 0.61, "ωB97M-V": 0.27}, "agreement": "The slab's 5 methods with dispersion agree on the sign, and span 0.34 eV, or 85% of r²SCAN+rVV10's value."}, {"quantity": "desorption energy of the by-product, which includes the surface's relaxation afterwards, with no barrier searched for", "eV": {"r²SCAN+rVV10": 0.27, "HSE06-D3(BJ)": 0.3, "optB88-vdW": 0.31, "rev-vdW-DF2": 0.23, "ωB97M-V": 0.27}, "agreement": "The slab's 5 methods with dispersion agree on the sign, and span 0.08 eV, or 30% of r²SCAN+rVV10's value."}], "states": [{"state": "the saddle", "is": "a saddle", "energy_eV": 0.69, "lengths_Å": {"Ru103–O97": 2.64, "Ru103–C114": 2.66}, "angles_deg": {"C114–Ru103–O97": 66}, "imaginary_wavenumber_per_cm": 129, "bonded_neighbours_Å": {"O97": "H98 0.97, Ta76 2.02", "Ru103": "C116 1.86, C118 1.87, C105 2.08, C107 2.14, C106 2.29, C104 2.29", "C114": "O115 1.13"}, "bader_charges_e": {"O97": -1.23, "Ru103": 0.92, "C114": 1.15}, "gap_eV": {"r²SCAN+rVV10": 2.52, "HSE06-D3(BJ)": 3.29}, "dipole_e_Å": 0.29, "other_bonds_since_the_reactants": "Ta60–O119 formed"}, {"state": "the path's end", "is": "a minimum", "energy_eV": 0.12, "lengths_Å": {"Ru103–O97": 2.22, "Ru103–C114": 4.02}, "bonded_neighbours_Å": {"O97": "H98 0.97, Ta76 2.04, Ru103 2.22", "Ru103": "C118 1.85, C116 1.86, C105 2.08, C107 2.17, C106 2.26, C104 2.27, O97 2.22", "C114": "O115 1.13"}, "bader_charges_e": {"O97": -1.22, "Ru103": 0.97, "C114": 1.21}, "gap_eV": {"r²SCAN+rVV10": 2.48, "HSE06-D3(BJ)": 3.29}, "dipole_e_Å": 0.2, "other_bonds_since_the_reactants": "Ta60–O119 formed"}, {"state": "the surface after the step", "is": "a minimum", "lengths_Å": {"Ru103–O97": 2.22}, "bonded_neighbours_Å": {"O97": "H98 0.98, Ta76 2.03, Ru103 2.22", "Ru103": "C118 1.85, C116 1.86, C105 2.08, C107 2.17, C106 2.26, C104 2.26, O97 2.22"}, "bader_charges_e": {"O97": -1.22, "Ru103": 0.98}, "gap_eV": {"r²SCAN+rVV10": 2.44, "HSE06-D3(BJ)": 3.25}, "band_edges_from_the_vacuum_eV": {"r²SCAN+rVV10": {"highest_filled": -5.54, "lowest_empty": -3.1}, "HSE06-D3(BJ)": {"highest_filled": -6.04, "lowest_empty": -2.79}}, "dipole_e_Å": 0.2, "other_bonds_since_the_reactants": "Ta60–O119 formed"}]}], "rates": {"about": "Rates are by transition-state theory, from each named method's energies on r²SCAN+rVV10's structures, with a value for each temperature. The spread is the range of the methods' logarithms. rev-vdW-DF2 and optB88-vdW are close kin, so their agreement shows little. Gases are ideal, with their translation, rigid rotation, symmetry number and spin. Calculated vibrations are r²SCAN+rVV10's harmonic ones, of the whole molecule and of the surface's light atoms that it engages. A small imaginary one counts as real, and any under 50 cm⁻¹ is raised to that. Every site is taken to cover 0.2 nm², to match the calculated one, to ignore its neighbours and to trap each molecule that strikes it while it's empty. Desorption follows from that by detailed balance. “At once” marks a constant over kT/h, about 10¹³ s⁻¹, where this theory fails and no spread is given. A reaction's rate is how fast an unreacted site is converted for good, if that were its only reaction. A product can fall back until its by-product leaves, or until a further step uses it up, which is assumed to take a second. Only the time that a site spends unreacted is counted, so a rate can exceed that step's. The rate includes the wait for a molecule, so it can't exceed the collisions, and methods that all reach that limit may still differ on the barrier. Tunnelling, other conformers and a weakly bound molecule's free gliding are left out, so the spread isn't the whole error. These are single steps on an ideal face, and not rates of growth.", "celsius": [150, 250, 350, 450], "gas_pressure_Pa": 10, "log10_collisions_with_a_site_per_second": [4.2, 4.2, 4.1, 4.1], "the_whole_molecule": {"vibrations": "calculated", "entropy_of_adsorption_J_per_mol_K_at_250_C_and_1_bar": -183, "desorption": {"log10_prefactor_per_second_at_250_C": 17.5, "arrhenius_activation_energy_eV_at_250_C": {"r²SCAN+rVV10": 0.85, "rev-vdW-DF2": 0.64, "optB88-vdW": 0.95, "HSE06-D3(BJ)": 1.01, "ωB97M-V": 0.93}, "log10_rate_constant_per_second": {"r²SCAN+rVV10": [7.3, 9.3, 10.6, 11.5], "rev-vdW-DF2": [9.9, 11.4, 12.4, 13.0], "optB88-vdW": [6.1, 8.3, 9.8, 10.8], "HSE06-D3(BJ)": [5.5, 7.8, 9.3, 10.4], "ωB97M-V": [6.4, 8.5, 10.0, 11.0], "spread": [4.4, 3.6, 3.1, 2.6]}}, "log10_share_of_sites_taken_if_it_did_not_react": {"r²SCAN+rVV10": [-3.1, -5.1, -6.5, -7.4], "rev-vdW-DF2": [-5.7, -7.2, -8.2, -8.9], "optB88-vdW": [-1.9, -4.2, -5.7, -6.7], "HSE06-D3(BJ)": [-1.3, -3.6, -5.2, -6.3], "ωB97M-V": [-2.2, -4.4, -5.8, -6.9], "spread": [4.4, 3.6, 3.0, 2.6]}}, "reactions": [{"equation": "O–H* + Ru(tmm)(CO)₃ → O–Ru(CO)₃(tmm·H)*", "note": "By r²SCAN+rVV10 at 350 °C its product mostly falls back, so its rate rests on the assumed further step, and would be higher if that is quicker.", "vibrations": "calculated", "over_its_transition_state_from_the_bound_molecule": {"log10_prefactor_per_second_at_250_C": 12.9, "arrhenius_activation_energy_eV_at_250_C": {"r²SCAN+rVV10": 1.1, "rev-vdW-DF2": 0.96, "optB88-vdW": 1.0, "HSE06-D3(BJ)": 1.13, "ωB97M-V": 1.16}, "log10_rate_constant_per_second": {"r²SCAN+rVV10": [-0.2, 2.3, 4.0, 5.2], "rev-vdW-DF2": [1.5, 3.7, 5.1, 6.2], "optB88-vdW": [0.9, 3.2, 4.8, 5.9], "HSE06-D3(BJ)": [-0.6, 2.0, 3.7, 5.0], "ωB97M-V": [-0.9, 1.7, 3.5, 4.8], "spread": [2.4, 2.0, 1.6, 1.4]}}, "log10_reverse_rate_constant_per_second": {"r²SCAN+rVV10": [-5.1, -1.5, 0.8, 2.6], "rev-vdW-DF2": [-3.3, -0.1, 2.1, 3.6], "optB88-vdW": [-4.7, -1.2, 1.1, 2.8], "HSE06-D3(BJ)": [-4.6, -1.1, 1.2, 2.9], "ωB97M-V": [-6.4, -2.6, -0.1, 1.8], "spread": [3.1, 2.5, 2.2, 1.8]}, "log10_rate_of_first_reaching_its_product_per_site_per_second": {"r²SCAN+rVV10": [-3.3, -2.8, -2.5, -2.2], "rev-vdW-DF2": [-4.2, -3.5, -3.1, -2.7], "optB88-vdW": [-1.0, -0.9, -0.9, -0.8], "HSE06-D3(BJ)": [-1.9, -1.6, -1.5, -1.3], "ωB97M-V": [-3.1, -2.6, -2.3, -2.1], "spread": [3.2, 2.6, 2.2, 1.9]}, "log10_rate_per_site_per_second_if_it_were_the_only_reaction": {"r²SCAN+rVV10": [-3.3, -2.8, -3.4, -4.8], "rev-vdW-DF2": [-4.2, -3.8, -5.1, -6.3], "optB88-vdW": [-1.0, -1.0, -2.0, -3.6], "HSE06-D3(BJ)": [-1.9, -1.7, -2.7, -4.2], "ωB97M-V": [-3.1, -2.6, -2.6, -3.8], "spread": [3.2, 2.8, 3.1, 2.7]}}, {"equation": "Ru(tmm)(CO)₃ → Ru(tmm)(CO)₂* + CO", "vibrations": "calculated", "over_its_transition_state_from_the_bound_molecule": {"log10_prefactor_per_second_at_250_C": 12.7, "log10_rate_constant_per_second": {"r²SCAN+rVV10": [-6.6, -2.9, -0.4, 1.4], "rev-vdW-DF2": [-6.4, -2.7, -0.2, 1.5], "optB88-vdW": [-6.1, -2.5, -0.1, 1.7], "HSE06-D3(BJ)": [-7.9, -4.0, -1.3, 0.6], "ωB97M-V": [-7.0, -3.2, -0.6, 1.2], "spread": [1.8, 1.5, 1.2, 1.1]}}, "log10_rate_per_site_per_second_if_it_were_the_only_reaction": {"r²SCAN+rVV10": [-9.7, -8.0, -6.9, -6.0], "rev-vdW-DF2": [-12.1, -9.9, -8.5, -7.4], "optB88-vdW": [-8.0, -6.7, -5.7, -5.0], "HSE06-D3(BJ)": [-9.2, -7.6, -6.5, -5.7], "ωB97M-V": [-9.1, -7.6, -6.5, -5.7], "spread": [4.1, 3.2, 2.8, 2.4]}}]}, "run_times": ["placing of the adsorbate's starts, by geometry alone: 4 s on 4 vCPUs (Intel Xeon).", "relaxations with a learned potential, and not DFT, 2 runs (119 atoms): 3 to 44 s each on one shared H100.", "anneals by molecular dynamics, and relaxations with a learned potential, and not DFT, 3 runs (117 to 119 atoms): 30 to 55 s each on one shared H100.", "search for poses with the learned potential PET-MAD-S 1.6.0 and D3 (119 atoms): 1,512 s on 16 vCPUs (AMD EPYC).", "r²SCAN+rVV10 relaxation, with the learned potential PET-MAD choosing the steps, 13 runs (102 to 119 atoms): 47 to 197 s each on 16 vCPUs (AMD EPYC, Intel Xeon).", "r²SCAN+rVV10 single point, with a search for lower electronic states, 16 runs (102 to 119 atoms): 103 to 581 s each on 16 vCPUs (AMD EPYC, Intel Xeon).", "r²SCAN+rVV10 relaxation of a molecule in the DFT code, with the learned potential PET-MAD choosing the steps, 2 runs (2 to 17 atoms): 16 to 42 s each on 8 vCPUs (AMD EPYC).", "r²SCAN+rVV10 single point of a molecule in the DFT code, with a search for lower electronic states, 2 runs (2 to 17 atoms): 14 to 45 s each on 8 vCPUs (AMD EPYC).", "search for the step's paths with the learned potential PET-MAD and D3(BJ), 2 runs (119 atoms): 5,689 to 7,123 s each on 16 vCPUs (AMD EPYC, Intel Xeon).", "first guesses at the step's saddles with the learned potential PET-MAD and D3(BJ), 2 runs (119 atoms): 379 to 505 s each on 16 vCPUs (AMD EPYC).", "searches for saddles and their ends with a learned potential, and not DFT, 6 runs (119 atoms): 24 to 395 s each on one shared H100.", "turning groups about their bonds, with no energies, 2 runs: 2 s each on 4 vCPUs (Intel Xeon).", "checks of the proposed structures with the learned potential PET-MAD and D3(BJ), 2 runs (119 atoms): 431 to 1,030 s each on 8 vCPUs (AMD EPYC, Intel Xeon).", "r²SCAN+rVV10 search for saddles and their ends in the DFT code, with the learned potential PET-MAD choosing the steps, 2 runs (119 atoms): 2,527 to 3,682 s each on 16 vCPUs (AMD EPYC).", "rev-vdW-DF2 single point of a molecule in the DFT code, with a search for lower electronic states, 2 runs (2 to 17 atoms): 22 to 36 s each on 8 vCPUs (AMD EPYC).", "optB88-vdW single point of a molecule in the DFT code, with a search for lower electronic states, 2 runs (2 to 17 atoms): 20 to 38 s each on 8 vCPUs (AMD EPYC).", "HSE06-D3(BJ) single point of a molecule in the DFT code, with a search for lower electronic states (17 atoms): 16 s on one H200.", "ωB97M-V single point of a molecule in the DFT code, with a search for lower electronic states (17 atoms): 24 s on one H200.", "rev-vdW-DF2 single point, with a search for lower electronic states, 3 runs (102 to 119 atoms): 45 to 141 s each on 16 vCPUs (AMD EPYC, Intel Xeon).", "optB88-vdW single point, with a search for lower electronic states, 3 runs (102 to 119 atoms): 48 to 109 s each on 16 vCPUs (AMD EPYC, Intel Xeon).", "HSE06-D3(BJ) single point, with a search for lower electronic states, 2 runs (102 to 119 atoms): 17 to 21 s each on one H200.", "ωB97M-V single point, with a search for lower electronic states, 2 runs (102 to 119 atoms): 50 to 52 s each on one H200.", "rev-vdW-DF2 single points on 4 structures in the DFT code, with a search for lower electronic states, 2 runs (119 atoms): 332 to 351 s each on 16 vCPUs (AMD EPYC).", "optB88-vdW single points on 4 structures in the DFT code, with a search for lower electronic states, 2 runs (119 atoms): 347 to 353 s each on 16 vCPUs (AMD EPYC).", "HSE06-D3(BJ) single points on 4 structures in the DFT code, with a search for lower electronic states, 2 runs (119 atoms): 81 to 83 s each on one H200.", "ωB97M-V single points on 4 structures in the DFT code, with a search for lower electronic states (119 atoms): 226 s on one H100.", "HSE06-D3(BJ) single point of a molecule in the DFT code, with a search for lower electronic states (2 atoms): 21 s on 8 vCPUs (AMD EPYC).", "ωB97M-V single point of a molecule in the DFT code, with a search for lower electronic states (2 atoms): 49 s on 8 vCPUs (AMD EPYC).", "ωB97M-V single points on 4 structures in the DFT code, with a search for lower electronic states (119 atoms): 205 s on one H200.", "r²SCAN+rVV10 force constants by finite differences in the DFT code, 18 runs (102 to 119 atoms): 131 to 2,276 s each on 16 vCPUs (AMD EPYC, Intel Xeon).", "r²SCAN+rVV10 force constants by finite differences in the DFT code, 2 runs (2 to 17 atoms): 61 to 810 s each on 8 vCPUs (AMD EPYC, Intel Xeon).", "HSE06-D3(BJ) single point, with a search for lower electronic states (119 atoms): 623 s on 16 vCPUs (Intel Xeon).", "ωB97M-V single point, with a search for lower electronic states (119 atoms): 2,775 s on 16 vCPUs (Intel Xeon)."]}